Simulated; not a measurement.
{"formula": "BeAlSiO4(OH)", "space_group": "P2_1/c", "property": "the thermal expansion, the Grüneisen parameter, and the volume and bulk modulus when warm", "method": {"name": "quasi-harmonic phonons, starting from the crystal as relaxed in r²SCAN", "program": "The DFT code; the learned potential PET-OMAD; the learned potential PET-MAD; the learned potential PET-OMat", "settings": {"functional": "r2SCAN", "axes": false}, "run_in": "r²SCAN", "by_quantity": ["bulk modulus: r²SCAN, Reuss's bound at 300 K", "Grüneisen parameter: r²SCAN, quasi-harmonic to first order, at 300 K", "heat capacity: r²SCAN, quasi-harmonic to first order, at constant pressure, with the electrons' part, if any, at 300 K", "linear thermal expansion: r²SCAN, quasi-harmonic to first order, at 300 K; a mean over directions", "mean linear thermal expansion: r²SCAN, quasi-harmonic to first order; a mean over directions"], "in_general": "Phonons at a few wavevectors are calculated with the crystal pulled and pushed, after relaxing it in the chosen functional. Grüneisen's relation gives the expansion, at the volume of 0 K. Further anharmonicity and magnetic disorder are left out. For 50 simple crystals at 300 K, PBEsol and r²SCAN were typically 5–10% off measurement, and one time in ten a quarter off (Adachi, 2009; Corruccini and Gniewek, 1961; others). The DFT code gives the forces and stresses. Our own scripts take the compliance and the phonons by finite differences, and sum over the modes. Learned potentials, on structures that they relaxed, usually guide the choice of wavevectors and swelling.", "caveats": ["Learned potentials only chose its wavevectors and screened its stability.", "This first-order formula was chosen here over the full quasi-harmonic one because it matched measured expansions better, and this crystal may have been among those compared."]}, "caution": "Some of these results are doubtful; see the notes after them.", "values": {"mean_linear_thermal_expansion_at_300_K_by_r²SCAN_in_10⁻⁶/K": 4.6, "mean_linear_thermal_expansion_from_300_to_1000_K_by_r²SCAN_in_10⁻⁶/K": 6.8, "mean_Grüneisen_parameter_at_300_K_by_r²SCAN": 0.8, "thermal_pressure_coefficient_at_300_K_by_r²SCAN_in_MPa/K": 2.13, "Reuss_bulk_modulus_at_300_K_by_r²SCAN_in_GPa": "152.1 (and 156.4 at 0 K without vibrations)", "heat_capacity_at_constant_pressure_at_300_K_by_r²SCAN_in_J/(K·mol_of_atoms)": 14.1, "volume_at_300_K_with_vibrations_by_r²SCAN_in_Å³_per_atom": "8.77 (and 8.67 without them)", "mean_linear_thermal_expansion_at_300_K_in_the_full_quasi-harmonic_approximation_by_r²SCAN_in_10⁻⁶/K": 4.7, "share_of_the_positive_part_of_the_expansion_at_300_K_that_modes_with_a_negative_Grüneisen_parameter_cancel_by_r²SCAN_in_%": 0}, "structure": {"cell": {"a": 4.632, "b": 14.328, "c": 4.778, "beta": 100.26}, "sites": [["Be", "4e", 0.043, 0.1989, 0.3262], ["Al", "4e", 0.4574, 0.555, 0.2486], ["H", "4e", 0.512, 0.2043, 0.4783], ["Si", "4e", 0.0362, 0.6004, 0.6771], ["O", "4e", 0.0261, 0.7002, 0.8434], ["O", "4e", 0.1517, 0.6229, 0.3789], ["O", "4e", 0.2631, 0.5324, 0.8815], ["O", "4e", 0.2891, 0.0532, 0.8991], ["O", "4e", 0.3789, 0.168, 0.3418]], "relaxed_in": "r²SCAN", "starting_structure": "a measured one from the Crystallography Open Database"}, "notes_on_the_results": {"notes": ["Thermal expansion, quasi-harmonic to first order, in the DFT code with r²SCAN. The phonons are frozen waves at one special wavevector, in a supercell of 72 atoms, with the crystal pulled and pushed by up to 0.8%. The wavevectors were chosen by the learned potentials PET-OMAD and PET-MAD, which give 6.7 and 5.3 × 10⁻⁶/K for the mean coefficient, on structures that the potentials relaxed and DFT didn't. In our tests on smaller cells such a set typically missed a denser one's mean coefficient by 1%, and one time in ten by 4%.", "At 300 K the mean linear coefficient is 4.6 × 10⁻⁶/K. The mean coefficient is 0.8 at 100 K, 2.9 at 200 K, 5.8 at 400 K, 6.5 at 500 K, 7.2 at 700 K, 7.7 at 1000 K and 7.9 at 1300 K, and averages 6.8 from 300 to 1000 K. The modes and the stiffness are kept as at 0 K, so a real crystal's coefficient usually rises further when hot.", "At 300 K the coefficient is the mean Grüneisen parameter, 0.80, times the heat capacity, 2.66 J/(K cm³), over three times the bulk modulus, 152.7 GPa by Reuss's bound, all at the volume that zero-point motion gives at 0 K. The first two multiply to the thermal pressure coefficient, by which the pressure rises at fixed volume: 2.13 MPa/K. The full quasi-harmonic approximation, which lets the crystal soften as it swells and here, as a simplification, takes each frequency as a straight line in the strain, gives 4.7 × 10⁻⁶/K, and in insulators tends to overshoot.", "The lowest third of the modes, at 284 cm⁻¹ on average and with 65% of their kinetic energy on O, have a Grüneisen parameter of 0.70, and add 2.0 × 10⁻⁶/K to the mean coefficient. For the middle third (541 cm⁻¹, 59% on O) those are 0.90 and 1.8, and for the highest (1203 cm⁻¹, 43% on O) 0.92 and 0.8. In our test, a finer set of wavevectors typically moved such a parameter by under 0.1, but by up to 0.4, and a frequency by up to 6%. Modes with a negative Grüneisen parameter cancel under 1% of what the rest adds.", "Zero-point motion changes the static crystal's volume by +1.00%, and warming to 300 K by a further +0.18%, which makes 8.77 Å³ per atom. That takes the bulk modulus from the static crystal's 156.4 GPa to 152.1. The heat capacity at 300 K is 14.0 J/(K·mol of atoms) at constant volume, and 14.1 at constant pressure.", "The calculated modes' frequencies follow, in cm⁻¹ at the volume of 0 K, with each one's Grüneisen parameter under an even pressure in brackets. At q = (1/2, 1/2, 0): 2 × 151 (0.51), 2 × 171 (0.23), 2 × 198 (0.92), 2 × 211 (0.15), 2 × 219 (0.41), 2 × 235 (1.09), 2 × 268 (0.70), 2 × 275 (0.66), 2 × 278 (0.57), 2 × 287 (0.72), 2 × 308 (0.80), 2 × 322 (1.09), 2 × 343 (0.57), 2 × 353 (0.76), 2 × 358 (0.84), 2 × 362 (1.25), 2 × 382 (0.81), 2 × 388 (0.66), 2 × 396 (0.35), 2 × 411 (0.60), 2 × 446 (0.87), 2 × 457 (1.05), 2 × 463 (0.85), 2 × 473 (0.96), 2 × 518 (0.60), 2 × 527 (0.71), 2 × 536 (0.70), 2 × 553 (0.95), 2 × 581 (1.00), 2 × 588 (1.04), 2 × 602 (0.81), 2 × 621 (1.04), 2 × 630 (1.18), 2 × 640 (1.93), 2 × 645 (1.05), 2 × 661 (0.97), 2 × 674 (0.78), 2 × 719 (1.45), 2 × 747 (1.06), 2 × 750 (1.18), 2 × 799 (1.06), 2 × 834 (1.03), 2 × 875 (0.92), 2 × 891 (0.91), 2 × 899 (0.89), 2 × 911 (0.92), 2 × 919 (0.80), 2 × 947 (0.86), 2 × 975 (0.77), 2 × 1048 (0.16), 2 × 1077 (0.58), 2 × 1124 (0.09), 2 × 3735 (−0.03), 2 × 3737 (−0.02). Here q is in the reciprocal axes of the conventional cell.", "In DFT the crystal is stable at the wavevectors that were calculated, near the volume that zero-point motion gives it, and hasn't been tested elsewhere. It is stable throughout the zone in the learned potentials PET-OMAD, PET-MAD and PET-OMat, on structures that the potentials relaxed and DFT didn't. Left out are defects, melting and other changes of phase, and any anharmonicity beyond the modes' shift with strain."], "on_the_method": {"caveats": ["The wavevectors were chosen by the learned potentials PET-OMAD and PET-MAD, which give 6.7 and 5.3 × 10⁻⁶/K for the mean coefficient, on structures that the potentials relaxed and DFT didn't. In our tests on smaller cells such a set typically missed a denser one's mean coefficient by 1%, and one time in ten by 4%.", "For the middle third (541 cm⁻¹, 59% on O) those are 0.90 and 1.8, and for the highest (1203 cm⁻¹, 43% on O) 0.92 and 0.8. In our test, a finer set of wavevectors typically moved such a parameter by under 0.1, but by up to 0.4, and a frequency by up to 6%."]}}, "run_times": {"this_calculation": ["The learned potential PET-OMAD, relaxation, and quasi-harmonic phonons in supercells (36-atom unit cell): 2.4 min on 16 vCPUs (AMD EPYC).", "The learned potential PET-MAD, relaxation, and quasi-harmonic phonons in supercells (36-atom unit cell): 2.9 min on 16 vCPUs (AMD EPYC).", "The learned potential PET-OMat, relaxation, and quasi-harmonic phonons in supercells (36-atom unit cell): 2.4 min on 16 vCPUs (AMD EPYC).", "r²SCAN single point, 120 runs: from 6 s (36 atoms, 100 k-points) to 44 s (72 atoms, 24 k-points) on 16 vCPUs, summing to 34 min.", "Together these used 11 vCPU-hours."]}}